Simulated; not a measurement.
{"formula": "Rb2Sb4O11", "space_group": "C2/m", "property": "elastic stiffness", "method": {"name": "r²SCAN, from the stresses under strains of about 1% with the atoms relaxed, at 0 K", "program": "dft", "known_error": "In our tests of r²SCAN on semiconductors and insulators without moments, the bulk modulus was typically 6% from the measured one (167 crystals), and the shear modulus 4%, mostly too high (57)."}, "notes": ["The constants are the independent ones, in Voigt's notation, with x along a and y in the plane of a and b.", "The first three moduli are a polycrystal's, as Hill's means of Reuss's and Voigt's bounds, and they give the sound speeds and the Debye temperature. The hydrostatic bulk modulus is a single crystal's, in the limit of zero pressure. The minimum conductivity is Cahill's estimate of what vibrations alone would carry in the same solid fully disordered, at high temperature, and isn't the crystal's.", "An elastically stable crystal can still have unstable vibrations.", "The values leave out spin–orbit coupling.", "The remaining notes are on the crystal's structure and ground state.", "The gap in r²SCAN is typically 20 to 30% too narrow, by our tests."], "values": {"bulk_modulus_GPa": 82.6, "shear_modulus_GPa": 42.7, "young_modulus_GPa": 109, "poisson_ratio": 0.28, "elastically_stable": true, "elastic_constants_GPa": {"C11": 142, "C12": 47.5, "C13": 54.8, "C22": 172, "C23": 43.8, "C33": 169, "C44": 28.6, "C55": 50.7, "C66": 36.6, "C15": 33.6, "C25": 7.2, "C35": 7.3, "C46": 3.6}, "density_g_per_cm3": 5.15, "hydrostatic_bulk_modulus_GPa": 79.2, "bulk_modulus_bounds_GPa": [79.2, 86.1], "shear_modulus_bounds_GPa": [39.8, 45.6], "universal_anisotropy_index": 0.82, "bulk_over_shear_modulus": 1.94, "young_moduli_along_x_y_z_GPa": [99.1, 151, 143], "linear_compressibilities_along_x_y_z_per_TPa": [5.67, 3.6, 3.35], "longitudinal_sound_speed_km_per_s": 5.21, "transverse_sound_speed_km_per_s": 2.88, "mean_sound_speed_km_per_s": 3.21, "debye_temperature_K": 381, "minimum_lattice_thermal_conductivity_W_per_m_K": 0.97}, "structure": {"cell": {"a": 19.616, "b": 7.604, "c": 7.243, "beta": 95.33}, "sites": [["Rb", "4i", 0.0092, 0, 0.2558], ["Rb", "4i", 0.2359, 0, 0.0075], ["Sb", "4i", 0.4243, 0, 0.383], ["Sb", "4i", 0.4284, 0, 0.9016], ["Sb", "8j", 0.1745, 0.2431, 0.4366], ["O", "4g", 0, 0.3295, 0], ["O", "4i", 0.1609, 0, 0.3608], ["O", "4i", 0.3333, 0, 0.4902], ["O", "4i", 0.3832, 0, 0.1322], ["O", "4i", 0.4768, 0, 0.6547], ["O", "8j", 0.0888, 0.2462, 0.5699], ["O", "8j", 0.1285, 0.3032, 0.1913], ["O", "8j", 0.2366, 0.213, 0.6663]], "relaxed_in": "r²SCAN", "starting_structure": "a measured one from the Crystallography Open Database"}, "ground_state": {"method": "r²SCAN", "program": "dft", "energy_above_hull_meV_per_atom": 0, "magnetic_order": "none"}, "run_times": {"this_property": ["r²SCAN relaxation in a fixed cell for the elastic constants, 9 runs (34 atoms, 48 k-points): from 20 s (3 steps) to 48 s (5 steps) on 16 vCPUs (AMD EPYC), summing to 5.6 min."]}}